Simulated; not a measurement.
{"formula": "CuV3O8", "space_group": "Cm", "property": "band gap", "method": {"name": "HSE06, without phonons or spin–orbit coupling", "program": "dft", "known_error": "In our tests on nine magnetic oxides of copper, HSE06's gap was always wider than the measured one, by 1.4 eV on average."}, "notes": ["The least direct gap is taken within one spin.", "HSE06's band edges were sought on its k-mesh, at points where the ground state's bands lie at or near their edges, and where its own levels pointed to a narrower gap. So a place that symmetry doesn't fix is usually taken from those bands, and is only rough.", "HSE06 can hold up moments and open a false gap in a compound that is really a metal, as many with one d electron or a mixed valence are.", "Coordinates of k are in the reciprocal axes of the conventional cell.", "The remaining notes are on the crystal's structure and ground state.", "r²SCAN binds monovalent Cu in oxides too weakly against divalent Cu and the metal, by about 0.1 eV for each Cu atom in our test against measurement. So it makes Cu₂O unstable against CuO and Cu, though the real one is stable.", "Without a U, r²SCAN can turn an insulating oxide or halide with moments into a metal.", "r²SCAN can give a metal moments that are too large, or that the real one lacks, and can choose the wrong order."], "caution": "The crystal's structure or ground state is in some doubt; see the notes after the results.", "structure": {"cell": {"a": 12.062, "b": 3.422, "c": 7.543, "beta": 108.13}, "sites": [["Cu", "2a", 0, 0, 0], ["V", "2a", 0.0827, 0, 0.5011], ["V", "2a", 0.2924, 0, 0.0593], ["V", "2a", 0.3893, 0, 0.6026], ["O", "2a", 0.0568, 0, 0.2787], ["O", "2a", 0.1499, 0, 0.9669], ["O", "2a", 0.2465, 0, 0.5872], ["O", "2a", 0.3238, 0, 0.2843], ["O", "2a", 0.4512, 0, 0.8341], ["O", "2a", 0.575, 0, 0.5771], ["O", "2a", 0.8383, 0, 1.0063], ["O", "2a", 0.9255, 0, 0.5484]], "relaxed_in": "r²SCAN", "starting_structure": "a calculated one from the Materials Project"}, "values": {"band_gap_eV": 0.38, "gap_type": "indirect", "valence_top_at": "near k = (0.07, 0.41, −0.07)", "conduction_bottom_at": "zone-boundary point k = (1, 0, −0.5)", "least_direct_gap_eV": 0.43, "least_direct_gap_at": "near k = (0, 0.38, 0)", "sizes_of_the_largest_moments_within_atomic_spheres_μB": {"Cu": 0.76, "V": 0.53}}, "ground_state": {"method": "r²SCAN", "program": "dft", "energy_above_hull_meV_per_atom": 53, "band_gap_eV": 0.0, "magnetic_order": "ferrimagnetic", "kind_of_order_is_decided_in_this_method": false}, "notes_on_the_results": {"notes": ["Both edges belong to the spin of the negative moments.", "The remaining notes are on the crystal's structure and ground state.", "The crystal's relaxation moved far from the starting structure.", "Another structure of this formula, one from OQMD in space group C2/m, lies 13 meV per atom below the crystal.", "The magnetic order is undecided, since the lowest states are too close to rank with confidence."]}, "run_times": {"this_property": ["HSE06 single point with band energies, 3 runs (12 atoms, 135 k-points, spin-polarised): from 2.0 min (bands at 15 k-points) to 2.2 min (bands at 8 k-points) on 16 vCPUs (AMD EPYC), summing to 6.3 min.", "PBEsol+U single point, 2 runs (12 atoms, 25 k-points, spin-polarised): 9 to 10 s each on 4 vCPUs (AMD EPYC).", "PBEsol+U search for the lowest filling of the orbitals (12 atoms, 25 k-points, spin-polarised, light settings): 37 s on 4 vCPUs (AMD EPYC).", "HSE06 single point with band energies (12 atoms, 135 k-points, bands at 8 k-points, spin-polarised): 13 min on 16 vCPUs (AMD EPYC).", "Together these used 5.3 vCPU-hours."]}}